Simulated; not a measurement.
{"formula": "LiSrUBr6", "space_group": "P-31c", "property": "effective masses", "method": {"name": "r²SCAN+U without spin–orbit coupling or phonons, as the bare bands' conductivity masses, averaged over each edge's carriers at 300 K", "program": "The DFT code and BoltzTraP2 26.3.1"}, "notes": ["A carrier's mass is the harmonic mean over directions.", "The distance to the next band is the least at one k-point, among the states within 0.1 eV of the edge.", "A density-of-states mass is that of one band with both spins which would hold as many carriers.", "Spin–orbit coupling splits a degenerate valence top, and can make the holes' density-of-states mass lighter.", "The moments are held in their order, which a real crystal may have lost at 300 K. Another order, even of nearly the same energy, can halve or double a heavy mass.", "Values are capped at 50 mₑ. A heavier mass is only rough, and the interpolation's noise can make it far too light.", "These masses can depend strongly on the U, and with the same U two codes differed by a quarter in one of our tests. Real carriers in such a crystal may hop as small polarons, which are left out.", "In reality an actinide's 5f bands are much changed by spin–orbit coupling and by correlation, which are left out, so the figures for any edge that is made of them are only a rough guide.", "The remaining notes are on the crystal's structure and ground state.", "The ground state's moments on uranium are the spins alone, without the orbital moments that spin–orbit coupling brings. The real moments on uranium, and their order, may be quite different, or they may vanish.", "In our tests on UO₂, CeO₂ and CeF₃, the gap in r²SCAN+U was about 1 to 3 eV too narrow (against the measured gaps in Chen and Kaltsoyannis, J. Phys. Chem. C 126, 11426, 2022; Lukens et al., Chemical Science, 2023; and Itoh et al., Journal of Luminescence, 2009).", "With spin–orbit coupling a gap in r²SCAN+U is usually too narrow, so it needn't be nearer the real one than the gap without.", "r²SCAN+U can choose the wrong magnetic order, or give one to a crystal that really has none."], "caution": "Some of these results are doubtful; see the notes after them.", "values": {"electron_mass_mₑ": 9.5, "electron_masses_by_direction_mₑ": {"in the ab plane": 12, "along c": 6.8}, "electron_density_of_states_mass_mₑ": 7.7, "effective_density_of_conduction_states_at_300_K_per_cm3": 5.4e+20, "conduction_bottom_at": "M", "distance_to_the_next_conduction_band_of_its_spin_eV": 0.0, "distance_to_the_conduction_bottom_of_the_other_spin_eV": 0.54, "hole_mass_mₑ": "over 50", "hole_masses_by_direction_mₑ": {"in the ab plane": "over 50", "along c": "over 50"}, "hole_density_of_states_mass_mₑ": 31, "effective_density_of_valence_states_at_300_K_per_cm3": 4.4e+21, "valence_top_at": "Γ", "distance_to_the_next_valence_band_of_its_spin_eV": 0.0, "distance_to_the_valence_top_of_the_other_spin_eV": 2.31}, "structure": {"cell": {"a": 7.22, "c": 13.425}, "sites": [["Li", "2c", "1/3", "2/3", 0.25], ["Sr", "2b", 0, 0, 0], ["U", "2d", "2/3", "1/3", 0.25], ["Br", "12i", 0.0159, 0.3582, 0.1294]], "relaxed_in": "r²SCAN+U (U = 1 eV on uranium)", "starting_structure": "a calculated one from the Alexandria database"}, "ground_state": {"method": "r²SCAN+U", "program": "dft", "energy_above_hull_meV_per_atom": 35, "magnetic_order": "ferromagnetic", "kind_of_order_is_decided_in_this_method": false}, "notes_on_the_results": {"notes": ["The valence band comes within 0.02 eV of its top at M too.", "Holes, whose edge lies at Γ: 250 mₑ in the ab plane and 270 along c, with a harmonic mean of 250. Their band comes within 0.02 eV of that edge at M, where the gap counts as direct. Their density-of-states mass, that of one band with both spins which would hold as many carriers as all their valleys do, is 31.1 mₑ. Two bands of one spin meet at the edge, to within 5 meV. The other spin's edge lies about 2.31 eV lower.", "A check of the slopes at some points suggests that the interpolation makes the holes about 8% too heavy.", "The remaining notes are on the crystal's structure and ground state.", "The magnetic order is undecided, since the lowest states are too close to rank with confidence. The spins lie 7.2 Å or more apart and hardly couple, so they would be paramagnetic at all but the lowest temperatures.", "The gap depends on the order: in r²SCAN+U and on the same k-points, another state, with opposed spins and no net moment, has a gap that is 0.07 eV wider."], "on_the_method": {"known_error": "We have no test on magnets or on bands as narrow as its electrons' and holes', whose masses depend strongly on the functional and the U, and whose real carriers often hop as small polarons."}}, "run_times": {"this_property": ["r²SCAN+U single point with band energies, 5 runs (18 atoms, 75 k-points, spin-polarised): from 19 s (bands at 26 k-points) to 4.6 min (bands at 320 k-points) on 16 vCPUs, summing to 11 min.", "BoltzTraP2, band interpolation and Boltzmann transport (18 atoms, 18 bands, 107 irreducible k-points): 7 s on 4 vCPUs (Intel Xeon).", "Together these used 2.9 vCPU-hours."]}}